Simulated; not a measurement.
{"formula": "Y3Ru2Zn4", "space_group": "C2/m", "property": "Bader charges", "method": {"name": "r²SCAN, with Bader's analysis of the density", "program": "our DFT code", "known_error": "In our tests on over 100 crystals, our DFT code's and VASP's mean charges of an element differed by 0.01 e in the median, and by about 0.3 e at most, in perchlorates, where our DFT code's match a calculation with all the electrons."}, "notes": ["Sites are numbered by element in the order of the structure's list, and are given only where an element's atoms differ by 0.05 e or more.", "A Bader charge is not an oxidation state: in a salt it's usually smaller, and in an alloy it also counts how the atoms share the space.", "Our own script averages the atoms' charges, and gives any maximum of the density on a bond between two like atoms of a non-metal or metalloid to those atoms.", "Electrons between the atoms, as in an electride, count as an atom's unless the density has a maximum there."], "values": {"mean_charges_e": {"Y": 1.61, "Ru": -1.31, "Zn": -0.56}, "charges_of_unlike_sites_e": {"Zn1": -0.37, "Zn2": -0.74}, "mean_basin_volumes_Å3": {"Y": 15.9, "Ru": 24.5, "Zn": 19.3}}, "structure": {"cell": {"a": 9.747, "b": 4.55, "c": 8.352, "beta": 109.97}, "sites": [["Y", "2a", 0, 0, 0], ["Y", "4i", 0.3551, 0, 0.314], ["Ru", "4i", 0.3326, 0, 0.6554], ["Zn", "4i", 0.0821, 0, 0.4011], ["Zn", "4i", 0.2862, 0, 0.9319]], "relaxed_in": "r²SCAN", "starting_structure": "a calculated one from the Alexandria database"}, "ground_state": {"method": "r²SCAN", "program": "our DFT code", "energy_above_hull_meV_per_atom": 80, "magnetic_order": "none"}, "run_times": {"this_property": ["Our DFT code, r²SCAN single point with Bader charges (9 atoms, 576 k-points): 14 s on 16 vCPUs (AMD EPYC)."]}}